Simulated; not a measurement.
{"formula": "Ca4RuAg", "space_group": "C2/c", "property": "relaxed structure and formation energy", "method": {"name": "r²SCAN", "program": "dft", "known_error": "On alloys and other crystals with few anions or none in our tests, it missed measured formation enthalpies by 0.05 eV per atom and volumes by 1.5% on average. Its competing phases and elements may have used any of our builds. Put on one zero, their energies agreed within 0.13 meV per atom in nine of ten, but about one magnetic run in fifty ended in another state."}, "notes": ["A learned potential took the relaxation's first steps, and DFT finished it. No distortion of lower symmetry was looked for, except any that an order of spins or orbitals brings, so the crystal may be unstable against one.", "The hull is built from a list of measured and predicted phases of these elements, in the same method. Most of those were relaxed by a learned potential and then loosely by DFT, which in a few left the potential's cell as it was.", "In our tests the cohesive energies of 22 transition metals missed by 0.4 eV per atom on average, and a compound carries its elements' errors in proportion.", "The states at the Fermi level are averaged over about 0.1 eV.", "A label such as Ca1 counts that element's sites, in the structure's order.", "The formation energy is relative to fcc Ca, hcp Ru and fcc Ag.", "Our list of phases has no other structure of this formula, so none was compared."], "structure": {"cell": {"a": 9.338, "b": 13.636, "c": 6.527, "beta": 122.45}, "sites": [["Ca", "8f", 0.1155, 0.1682, 0.0874], ["Ca", "8f", 0.2146, 0.4393, 0.2874], ["Ru", "4e", 0, 0.0017, 0.25], ["Ag", "4e", 0, 0.6373, 0.25]], "relaxed_in": "r²SCAN", "before_relaxation": {"source": "a calculated one from the Alexandria database", "space_group": "C2/c", "cell": {"a": 9.328, "b": 13.715, "c": 6.457, "beta": 121.1}, "sites": [["Ca", "8f", 0.1151, 0.1688, 0.0856], ["Ca", "8f", 0.2147, 0.4379, 0.2928], ["Ru", "4e", 0, 0.0017, 0.25], ["Ag", "4e", 0, 0.6365, 0.25]]}}, "values": {"formation_energy_eV_per_atom": -0.045, "energy_above_hull_meV_per_atom": 73, "cohesive_energy_eV_per_atom": 2.96, "band_gap_eV": 0.0, "states_at_fermi_level_per_eV_per_atom": 0.57, "unenhanced_sommerfeld_coefficient_mJ_per_K2_per_mol_of_atoms": 1.35, "density_g_per_cm3": 3.5, "volume_Å3_per_atom": 29.22, "magnetic_order": "none", "dimensions_of_bonding": 3, "is_polar": false, "nearest_neighbours_Å": {"Ca–Ru": 2.87, "Ca–Ag": 3.14}, "neighbours": {"Ca1": "2 Ru at 2.95 and 2.97 Å, 2 Ag at 3.18 and 3.24 Å and 8 Ca at 3.40 to 3.96 Å", "Ca2": "2 Ru at 2.87 and 2.93 Å, 2 Ag at 3.14 and 3.29 Å and 8 Ca at 3.40 to 3.86 Å", "Ru": "8 Ca at 2.87 to 2.97 Å and 2 Ru at 3.26 Å", "Ag": "8 Ca at 3.14 to 3.29 Å"}, "lowest_mixture_of_other_formulas": [{"formula": "Ca3Ag", "space_group": "Pnma", "share_of_atoms": 0.667, "formation_energy_eV_per_atom": -0.178, "structure_is_by_analogy": true}, {"formula": "Ca", "share_of_atoms": 0.167}, {"formula": "Ru", "share_of_atoms": 0.167}], "energy_above_that_mixture_meV_per_atom": 73}, "notes_on_the_results": {"notes": ["No lower state came from starting with parallel or opposed spins. The first, coarse run had moments, which died in the relaxation."]}, "run_times": {"relaxation_and_ground_state": ["The learned potential PET-MAD, first guess at the structure, which DFT may not use (12 atoms): 10 s on 4 vCPUs (Intel Xeon).", "r²SCAN single point, 4 runs (12 atoms): from 13 s (90 k-points, light settings) to 24 s (36 k-points, spin-polarised) on 4 vCPUs (AMD EPYC), summing to 65 s.", "r²SCAN single point, 9 runs: from 7 s (12 atoms, 90 k-points, spin-polarised, light settings) to 90 s (24 atoms, 64 k-points, spin-polarised, light settings) on 16 vCPUs, summing to 4.0 min.", "r²SCAN relaxation, 2 runs (12 atoms, 120 k-points, spin-polarised, 6 steps): 40 to 41 s each on 16 vCPUs (AMD EPYC).", "r²SCAN single point with band energies (12 atoms, 120 k-points, bands at 186 k-points): 19 s on 16 vCPUs (AMD EPYC).", "Together these used 95 vCPU-minutes."]}}